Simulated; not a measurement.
{"formula": "Pd2PtTe2", "space_group": "Ibam", "property": "electric field gradients and quadrupole couplings", "method": {"name": "r²SCAN", "program": "our DFT code", "known_error": "These runs use's own PAW data, which differ from the ground state's."}, "notes": ["The gradients are for atoms at rest. Vzz is the tensor's principal value of largest size. A coupling is the size of eQVzz/h, for the isotope's tabulated quadrupole moment Q (Stone, IAEA, INDC(NDS)-0833, 2021).", "Spin–orbit coupling is left out, which can move the gradients at and beside Pt and Te. In our tests it moved some heavy elements' by next to nothing, and Bi's in Bi₂Se₃ by over half.", "We haven't compared a gradient at Pt with measurement, so the known error doesn't cover it."], "caution": "Some of these results are doubtful; see the notes after them.", "structure": {"cell": {"a": 6.537, "b": 11.082, "c": 5.54}, "sites": [["Pd", "8j", 0.1431, 0.3909, 0], ["Pt", "4a", 0, 0, 0.25], ["Te", "8j", 0.2468, 0.1486, 0]], "relaxed_in": "r²SCAN", "starting_structure": "a calculated one from the Alexandria database"}, "values": {"sites": {"Pd": {"Vzz_1e21_V_per_m2": -1.86, "asymmetry": 0.46, "isotope": "105Pd", "quadrupole_coupling_size_MHz": 29.7, "highest_NQR_line_MHz": 8.58}, "Pt": {"Vzz_1e21_V_per_m2": -8.67, "asymmetry": 0.86, "Vzz_axis": "along c (towards a neighbouring Pt)"}, "Te": {"Vzz_1e21_V_per_m2": -14.5, "asymmetry": 0.01}}}, "ground_state": {"method": "r²SCAN", "program": "our DFT code", "energy_above_hull_meV_per_atom": 78, "magnetic_order": "none"}, "notes_on_the_results": {"notes": ["By Löwdin's projections in our DFT code, Pt's d orbitals hold 9.09 electrons, and dxy + dx²−y² − (dxz + dyz)/2 − dz² is +0.04, with z along the axis of Vzz. These counts move charge from anions to cations, so they compare only between sites with like neighbours, and to about 0.03 electron. A positive imbalance makes Vzz more positive, but uneven p orbitals, which aren't counted, often outweigh it.", "The gradient at Pd and Pt is what is left of large parts that cancel. In our repeats of gradients over 0.3 × 10²¹ V/m² that passed our other checks, our DFT code's and VASP's sizes differed by over a quarter at 3 of 36 sites of Pd.", "At Pd and Te, a coarser mesh of k-points may change the gradient by up to a quarter, or by 0.04 × 10²¹ V/m² where it is small.", "Where the asymmetry is near 1, Vzz's sign and axis say little."]}, "run_times": {"this_property": ["Our DFT code, r²SCAN single point with electric field gradients (10 atoms, 2,025 k-points): 54 s on 16 vCPUs (Intel Xeon).", "Our DFT code, r²SCAN single point with electric field gradients on a coarser k-mesh as a check (10 atoms, 960 k-points): 2.9 min on 4 vCPUs (Intel Xeon).", "Our DFT code, r²SCAN single point (10 atoms, 480 k-points): 62 s on 4 vCPUs (Intel Xeon).", "Together these used 30 vCPU-minutes."]}}